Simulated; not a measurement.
{"formula": "SmPdHg", "space_group": "P-62m", "property": "electric field gradients and quadrupole couplings", "method": {"name": "r²SCAN", "program": "our DFT code", "known_error": "These runs use's own PAW data, which differ from the ground state's."}, "notes": ["The gradients are for atoms at rest. Vzz is the tensor's principal value of largest size. A coupling is the size of eQVzz/h, for the isotope's tabulated quadrupole moment Q (Stone, IAEA, INDC(NDS)-0833, 2021). A site's number counts its element's sites in the structure's order.", "Spin–orbit coupling is left out, which can move the gradients at and beside Hg. In our tests it moved some heavy elements' by next to nothing, and Bi's in Bi₂Se₃ by over half.", "We haven't compared a gradient at Hg with measurement, so the known error doesn't cover it.", "In our tests on five metals of lanthanides with 4f in the core, each relaxed in both codes, our DFT code's and VASP's gradients at atoms other than the lanthanide and Pt differed by up to a quarter, and small ones and their asymmetries by more.", "Any hyperfine field from the 4f moments of Sm is left out.", "The remaining notes are on the crystal's structure and ground state.", "Sm is calculated as trivalent, with its 4f electrons held in the core, so their moment and levels are left out. Its PAW file is pslibrary's, regenerated with an added f projector that was set by agreement with VASP.", "The ground state's values with spin–orbit coupling are our DFT code's without it, plus the changes that VASP finds in r²SCAN, since our DFT code can't add it with our PAW files that hold 4f electrons in the core."], "caution": "Some of these results are doubtful; see the notes after them.", "structure": {"cell": {"a": 7.736, "c": 3.842}, "sites": [["Sm", "3f", 0.3972, 0, 0], ["Pd", "1a", 0, 0, 0], ["Pd", "2d", "1/3", "2/3", 0.5], ["Hg", "3g", 0.7325, 0, 0.5]], "relaxed_in": "r²SCAN", "starting_structure": "a measured one from the Crystallography Open Database"}, "values": {"sites": {"Sm": {"Vzz_1e21_V_per_m2": null}, "Pd1": {"Vzz_1e21_V_per_m2": -1.3, "asymmetry": 0.0, "isotope": "105Pd", "quadrupole_coupling_size_MHz": 20.7, "highest_NQR_line_MHz": 6.21}, "Pd2": {"Vzz_1e21_V_per_m2": 11.6, "asymmetry": 0.0, "isotope": "105Pd", "quadrupole_coupling_size_MHz": 185, "highest_NQR_line_MHz": 55.6}, "Hg": {"Vzz_1e21_V_per_m2": 6.05, "asymmetry": 0.59, "Vzz_axis": "along c", "isotope": "201Hg", "quadrupole_coupling_size_MHz": 56.6, "highest_NQR_line_MHz": 29.9}}}, "ground_state": {"method": "r²SCAN", "program": "our DFT code", "energy_above_hull_meV_per_atom": 0, "magnetic_order_without_4f_moments": "none"}, "notes_on_the_results": {"notes": ["In 10²¹ V/m², Vzz comes out as +1.05 (asymmetry 0.24) at Sm. That isn't given as a value, since the 4f electrons are frozen as a round shell, which leaves out their own gradient.", "The gradient at Pd1 and Pd2 is what is left of large parts that cancel. In our repeats of gradients over 0.3 × 10²¹ V/m² that passed our other checks, our DFT code's and VASP's sizes differed by over a quarter at 3 of 36 sites of Pd.", "At Pd1 and Pd2, a coarser mesh of k-points may change the gradient by up to a quarter, or by 0.04 × 10²¹ V/m² where it is small."]}, "run_times": {"this_property": ["Our DFT code, r²SCAN single point with electric field gradients (9 atoms, 2,541 k-points): 3.2 min on 4 vCPUs (Intel Xeon).", "Our DFT code, r²SCAN single point with electric field gradients on a coarser k-mesh as a check (9 atoms, 1,377 k-points): 2.1 min on 4 vCPUs (Intel Xeon).", "Together these used 21 vCPU-minutes."]}}